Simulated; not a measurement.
{"title": "A matched pair for the selective deposition of SiO₂: Si(NCO)₄, with aniline as the inhibitor, on Mo(110) and on SiO₂", "precursor": "Si(NCO)₄ [tetrakis(isocyanato)silane]", "inhibitor": "aniline", "co-reactant": "H₂O [water]", "series": ["Selective deposition: Si(NCO)₄ [tetrakis(isocyanato)silane], after aniline, on two surfaces. The first is each member in turn, and the second is amorphous SiO₂ with 4.1 OH per nm²", "Selective deposition: each precursor, after aniline, on two surfaces. The first is bare Mo(110), and the second is amorphous SiO₂ with 4.1 OH per nm²"], "method": "Plane-wave PAW DFT, on periodic slabs. Learned potentials quenched any glass and proposed the poses and paths, and r²SCAN+rVV10 refined the lowest, so it gives the structures, bond lengths and charges. The other functionals' energies are single points on those structures, with hybrids only where the slab has a gap. A lower pose or path may exist, and only a few sorts of first reaction were searched. On a layer those were up to three sorts at what is left of the surface, and one attack on the inhibitor.", "known_errors": "Such calculations failed our test of whether they predict a measured selectivity. A kinetic rule, which we fixed beforehand, turned their energies into a call of growth on one surface, on the other, or with no selectivity. It was right for 22 of 50 published cases (44%), where always saying “no selectivity” is right for 25. Of the 25 selective cases it got 6 and had 3 backwards, and it called 9 of the other 25 selective. Where all the functionals agreed it was right for 19 of 38. On 24 further cases it got 11, as does that same guess. This tests the slabs, the energies and that rule together, and says nothing of any one energy's accuracy. The simpler comparisons of rates that are given here weren't tested themselves, and neither they nor the methods' agreement should be read as a forecast of whether or where a film grows. Each surface is one small, ideal patch, which is taken to stay as it is. A rate is that of the most reactive site that was found, however scarce, so a face with few such sites can seem as reactive as one with many. Steps, grain boundaries, dirt, later reactions, the precursor's decomposition in the gas and the growth of nuclei are left out, so a ratio of first steps' rates isn't a film's selectivity. This method's transition states missed our check against measurements: r²SCAN+rVV10 put 18 of 19, mostly of small molecules on silicon and metals, lower against the gas than experiments do, and was off by 0.38 eV on average (76% of their mean size, or 3.7 decades in a rate at 250 °C), and rev-vdW-DF2 by 0.30 eV (59%). A second check judged r²SCAN+rVV10's mean errors by pass marks that we fixed beforehand. Its measurements are mostly of small molecules, and its desorptions mostly of weakly bound ones, near 200 K. The 55 free-energy barriers to desorption from metals were 22% off, mostly too high, which passes, but is no better than guessing one value for all (rev-vdW-DF2 was 30% off, mostly too low, and misses). Without Au and Ag r²SCAN+rVV10's error is 32%, which would miss. The 31 on bare oxides and graphite were 18% off, which passes (rev-vdW-DF2 was 29% off, and misses). The 20 prefactors of desorption were 1.5 decades off, mostly too high, which only just passes, but is no better than guessing one value for all. The 16 free-energy barriers to a first reaction on metals were 26% off, mostly too low, which misses (rev-vdW-DF2 was 26% off, mostly too low, and misses). The 14 free-energy barriers to a layer's decomposition on metals were 51% off, mostly too high, which misses, and is no better than guessing one value for all (rev-vdW-DF2 was 50% off, and misses). The worst was four times too high, in a perfect layer that left its fragments no free site, and 3 more layers gave no value. The 10 chances that a precursor reacts at a collision were 4.2 decades off, too high in 8, which misses, and is no better than guessing one value for all (rev-vdW-DF2 was 4.0 decades off, too high in 8, and misses). About half of those references are our estimates from the dose that saturates a face, whereas the calculation is for its best site. The 12 chances that H₂ or CH₄ reacts at a collision with a metal were 1.6 decades off, too high in 12, which passes (rev-vdW-DF2 was 1.0 decades off, too high in 10, and passes). The 43 full layers' densities were 27% off, which misses. On metals the outcome was right for 42 of 43 molecules that react on heating, and 18 of 27 that leave whole, which misses. Another 5 of its slowest cases hadn't ended. No rate was checked for a precursor of Mo, Ru or Hf, on a native oxide, or for any precursor on a layer. The SiO₂ slab isn't in its lowest form. The values here count from the slab as it was prepared, unless they say otherwise.", "definitions": "Energies are electronic ones, in eV, with no zero-point term. A binding energy, a top and a reaction energy count from the surface and the molecule apart, and are negative where they lie lower. A reaction's top is its highest saddle, or what stands in for one, and its products may lie higher still. Its barrier is that top above the whole molecule's bound state, as it's given. No barrier was searched between that state and the gas or a path's start, so the desorption barrier is taken as the binding's size. A reaction's values are those of the site where its path was followed, and its product may lie lower at another. A table of the fastest reaction's rates takes each method's own fastest at each temperature. But on a layer each reaction's way in from the gas was followed too, and gives the top where it's the harder step. A layer's loss counts from the intact layer, with any co-reactant apart. It's that of one of the better-held molecules, so a weaker one may go sooner, and the last ones later. A method that has no value for it is given r²SCAN+rVV10's in the fates. Those and the uptakes are a freshly dosed layer's, before any co-reactant. A star marks what is bound to the surface, and ·H a molecule or ligand that has taken up a hydrogen.", "rates": {"about": "Rates are by transition-state theory, from each named method's energies on r²SCAN+rVV10's structures, with a value for each temperature. The spread is the range of the methods' logarithms. rev-vdW-DF2 and optB88-vdW are close kin, so their agreement shows little. Gases are ideal, with their translation, rigid rotation, symmetry number and spin. Calculated vibrations are r²SCAN+rVV10's harmonic ones, of the whole molecule and of the surface's light atoms that it engages. A small imaginary one counts as real, and any under 50 cm⁻¹ is raised to that. Estimated vibrations come from a rule of ours, which turns a gas's rigid motions into soft vibrations and is fitted to calculated ones, so their prefactors are only typical ones. On 919 calculated states, most of them outside that fit, it misses the free energy's thermal part by 12% on average (about 13-fold in a rate at 280 °C), and by far more with bulky ligands, so it's shifted to match a like calculated state where there is one. For a bulky precursor that is bonded or reacting on an insulator's layer, that shift instead comes from fits of ours to how tightly its structure is held, made on about 4,000 calculated states. With each face left out in turn, they miss those states' thermal part by 5% on average (about threefold in a rate at 250 °C). They're less sure in the most crowded states, and at a top that is no saddle. On a conductor's layer the same fits are used, and are less sure, since they were made on insulators. They're corrected there by half of their mean miss on the clean face, for that precursor or else for others. Every site is taken to cover 0.2 nm², to match the calculated one, to ignore its neighbours and to trap each molecule that strikes it while it's empty. Desorption follows from that by detailed balance. “At once” marks a constant over kT/h, about 10¹³ s⁻¹, where this theory fails and no spread is given. A reaction's rate is how fast an unreacted site is converted for good, if that were its only reaction. A product can fall back until its by-product leaves, or until a further step uses it up, which is assumed to take a second. Only the time that a site spends unreacted is counted, so a rate can exceed that step's. A layer's group that leaves as a molecule counts as lost only once it's in the gas. An H atom that splits off an arriving molecule on a metal is assumed not to return. The rate includes the wait for a molecule, so it can't exceed the collisions, and methods that all reach that limit may still differ on the barrier. Tunnelling, other conformers and a weakly bound molecule's free gliding are left out, so the spread isn't the whole error. These are single steps on an ideal face, and not rates of growth.", "celsius": [150, 250, 350], "pressures_Pa": {"precursor": 10, "inhibitor": 100, "co-reactant": 100}}, "surfaces": {"Mo(110)": {"is": "bare Mo(110)", "work_function_eV": {"r²SCAN+rVV10": 4.74}}, "SiO₂": {"is": "amorphous SiO₂ with 4.1 OH per nm²", "note": "This is one patch of 1.5 nm² of one glass, whose sites differ from each other and from other patches'. It has strained small rings, and hollows about 5 Å deep.", "its_form_here": "These are the values of another form of the surface, 0.02 eV below the prepared one in r²SCAN+rVV10, to which it relaxed once a molecule was taken off.", "slab's_band_edges_from_the_vacuum_eV": {"r²SCAN+rVV10": {"highest_filled": -7.92, "lowest_empty": -1.73}, "HSE06-D3(BJ)": {"highest_filled": -8.87, "lowest_empty": -1.55}}}}, "precursor_on_the_clean_surfaces": {"Mo(110)": {"cell": "1.12 nm², 64 atoms before the gas, 3×3 k-points and 540 eV", "whole_molecule": {"held_by": "9 bonds between its C and the face's Mo, 5 bonds between its N and the face's Mo and 4 bonds between its O and the face's Mo", "shortest_distances_Å": {"its C to the face's Mo": 2.13, "its N to the face's Mo": 2.18, "its O to the face's Mo": 2.17}, "its_most_stretched_bond": "O–C, by 18%", "bader_charge_of_the_bound_molecule_e": -3.7, "binding_energy_eV": {"r²SCAN+rVV10": -5.17, "rev-vdW-DF2": -4.67, "optB88-vdW": -4.41, "spread": "0.76 eV (15%)"}, "vibrations": "calculated", "desorption": {"log10_prefactor_per_second_at_250_C": 24.3, "log10_rate_constant_per_second": {"r²SCAN+rVV10": [-38.8, -26.7, -18.6], "rev-vdW-DF2": [-32.8, -21.9, -14.5], "optB88-vdW": [-29.8, -19.4, -12.4], "spread": [9.0, 7.3, 6.2]}}}, "fastest_reaction_by_r²SCAN+rVV10_at_250_C": {"equation": "Si(NCO)₄ → Si(NCO)₃* + NCO*", "doubts": ["Some of these results are doubtful; see the notes after them."], "sort": "scission of its Si–NCO bond", "lengths_at_its_top_Å": {"Si–N, parting": 2.68}, "bader_charge_of_the_gas's_atoms_at_its_end_e": -4.13, "barrier_eV": {"r²SCAN+rVV10": 0.97, "rev-vdW-DF2": 0.92, "optB88-vdW": 0.98, "spread": "0.06 eV (6%)"}, "top_eV": {"r²SCAN+rVV10": -4.2, "rev-vdW-DF2": -3.75, "optB88-vdW": -3.44, "spread": "0.76 eV (18%)"}, "reaction_energy_eV": {"r²SCAN+rVV10": -5.06, "rev-vdW-DF2": -4.56, "optB88-vdW": -4.23, "spread": "0.83 eV (16%)"}, "vibrations": "calculated", "log10_prefactor_per_second_at_250_C": 13.6, "notes_on_the_results": {"doubts": ["By r²SCAN+rVV10 at 250 °C its product mostly falls back, so its rate rests on the assumed further step, and would be higher if that is quicker, as when its parts move apart on the metal or one of them desorbs."]}}, "log10_rate_of_the_fastest_reaction_per_site_per_second": {"r²SCAN+rVV10": [-0.4, -0.2, -0.1], "rev-vdW-DF2": [-0.4, -0.2, -0.1], "optB88-vdW": [-1.4, -1.0, -0.8], "spread": [1.0, 0.8, 0.7]}}, "SiO₂": {"cell": "1.45 nm², 101 atoms before the gas, 1×1 k-points and 540 eV", "whole_molecule": {"held_by": "2 hydrogen bonds between its O and the face's H", "shortest_distances_Å": {"its O to the face's H": 1.94}, "bader_charge_of_the_bound_molecule_e": 0.0, "binding_energy_eV": {"r²SCAN+rVV10": -1.14, "rev-vdW-DF2": -0.95, "optB88-vdW": -1.31, "HSE06-D3(BJ)": -1.2, "ωB97M-V": -1.2, "spread": "0.36 eV (32%)"}, "vibrations": "calculated", "desorption": {"log10_prefactor_per_second_at_250_C": 19.9, "log10_rate_constant_per_second": {"r²SCAN+rVV10": [7.5, 9.9, 11.5], "rev-vdW-DF2": [9.8, 11.8, 13.1], "optB88-vdW": [5.5, 8.2, 10.1], "HSE06-D3(BJ)": [6.9, 9.4, 11.0], "ωB97M-V": [6.9, 9.4, 11.0], "spread": [4.3, 3.6, 3.0]}}}, "fastest_reaction_by_r²SCAN+rVV10_at_250_C": {"equation": "O–H* + Si(NCO)₄ → O–Si(NCO)₃* + HNCO", "sort": "exchange of its NCO with the face's O–H", "lengths_at_its_top_Å": {"O–H, parting": 1.14, "Si–N, parting": 1.82, "H–N, forming": 1.34, "Si–O, forming": 1.8}, "barrier_eV": {"r²SCAN+rVV10": 1.37, "rev-vdW-DF2": 1.27, "optB88-vdW": 1.5, "HSE06-D3(BJ)": 1.44, "ωB97M-V": 1.57, "spread": "0.30 eV (22%)"}, "top_eV": {"r²SCAN+rVV10": 0.23, "rev-vdW-DF2": 0.32, "optB88-vdW": 0.18, "HSE06-D3(BJ)": 0.24, "ωB97M-V": 0.37, "spread": "0.19 eV (83%)"}, "reaction_energy_with_the_by_product_in_the_gas_eV": {"r²SCAN+rVV10": -0.47, "rev-vdW-DF2": -0.39, "optB88-vdW": -0.56, "HSE06-D3(BJ)": -0.48, "ωB97M-V": -0.51, "spread": "0.17 eV (36%)"}, "desorption_barrier_of_the_by_product_eV": {"r²SCAN+rVV10": 0.59, "rev-vdW-DF2": 0.52, "optB88-vdW": 0.6, "HSE06-D3(BJ)": 0.58, "ωB97M-V": 0.55, "spread": "0.08 eV (14%)"}, "vibrations": "calculated", "log10_prefactor_per_second_at_250_C": 12.1}, "log10_rate_of_the_fastest_reaction_per_site_per_second": {"r²SCAN+rVV10": [-5.6, -5.3, -5.0], "rev-vdW-DF2": [-6.7, -6.2, -5.8], "optB88-vdW": [-5.1, -4.8, -4.7], "HSE06-D3(BJ)": [-5.8, -5.4, -5.1], "ωB97M-V": [-7.3, -6.7, -6.2], "spread": [2.2, 1.9, 1.5]}}}, "inhibitor_on_the_clean_surfaces": {"Mo(110)": {"cell": "1.12 nm², 64 atoms before the gas, 3×3 k-points and 510 eV", "whole_molecule": {"held_by": "10 bonds between its C and the face's Mo and 1 bond between its N and the face's Mo", "shortest_distances_Å": {"its C to the face's Mo": 2.2, "its N to the face's Mo": 2.3}, "its_most_stretched_bond": "C–C, by 5%", "bader_charge_of_the_bound_molecule_e": -0.97, "binding_energy_eV": {"r²SCAN+rVV10": -3.47, "rev-vdW-DF2": -3.16, "optB88-vdW": -2.94, "spread": "0.53 eV (15%)"}, "vibrations": "calculated", "desorption": {"log10_prefactor_per_second_at_250_C": 19.2, "log10_rate_constant_per_second": {"r²SCAN+rVV10": [-22.3, -14.3, -9.0], "rev-vdW-DF2": [-18.6, -11.3, -6.4], "optB88-vdW": [-16.0, -9.2, -4.7], "spread": [6.3, 5.1, 4.3]}}}, "fastest_reaction_by_r²SCAN+rVV10_at_250_C": {"equation": "aniline → NHPh* + H*, by N–H scission", "doubts": ["Some of these results are doubtful; see the notes after them."], "sort": "scission of its N–H bond", "lengths_at_its_top_Å": {"N–H, parting": 1.4}, "bader_charge_of_the_gas's_atoms_at_its_end_e": -1.69, "barrier_eV": {"r²SCAN+rVV10": 0.92, "rev-vdW-DF2": 0.9, "optB88-vdW": 0.92, "spread": "0.02 eV (2%)"}, "reaction_energy_eV": {"r²SCAN+rVV10": -3.72, "rev-vdW-DF2": -3.34, "optB88-vdW": -3.16, "spread": "0.56 eV (15%)"}, "vibrations": "calculated", "log10_prefactor_per_second_at_250_C": 13.4, "notes_on_the_results": {"doubts": ["By r²SCAN+rVV10 at 250 °C its H could return within a second, so its rate holds only if that H is carried off.", "Its reaction energy is that of a lower form of the product, to which no way was calculated."]}}, "log10_rate_of_the_fastest_reaction_per_site_per_second": {"r²SCAN+rVV10": [4.4, 5.3, 5.3], "rev-vdW-DF2": [4.6, 5.3, 5.3], "optB88-vdW": [4.4, 5.3, 5.3], "spread": [0.2, 0.0, 0.0]}, "other_reactions": [{"equation": "aniline → C₆H₆N* + H*, by C–H scission", "r²SCAN+rVV10": {"reaction_energy_eV": -3.48}}]}, "SiO₂": {"cell": "1.45 nm², 101 atoms before the gas, 1×1 k-points and 540 eV", "whole_molecule": {"held_by": "1 hydrogen bond between its N and the face's H", "shortest_distances_Å": {"its N to the face's H": 1.73}, "bader_charge_of_the_bound_molecule_e": 0.11, "binding_energy_eV": {"r²SCAN+rVV10": -1.13, "rev-vdW-DF2": -1.03, "optB88-vdW": -1.3, "HSE06-D3(BJ)": -1.16, "ωB97M-V": -1.17, "spread": "0.27 eV (24%)"}, "vibrations": "calculated", "desorption": {"log10_prefactor_per_second_at_250_C": 17.4, "log10_rate_constant_per_second": {"r²SCAN+rVV10": [5.1, 7.5, 9.0], "rev-vdW-DF2": [6.3, 8.5, 9.9], "optB88-vdW": [3.1, 5.8, 7.7], "HSE06-D3(BJ)": [4.7, 7.2, 8.8], "ωB97M-V": [4.7, 7.1, 8.7], "spread": [3.2, 2.7, 2.2]}}}, "fastest_reaction_by_r²SCAN+rVV10_at_250_C": {"equation": "OH* + aniline → NHPh* + H₂O", "doubts": ["Some of these results are doubtful; see the notes after them."], "sort": "condensation of its N–H with the face's O–H group", "lengths_at_its_top_Å": {"N–H, parting": 1.34, "O–H, parting": 1.34, "Si–N, forming": 1.85, "H–O, forming": 1.18}, "barrier_eV": {"r²SCAN+rVV10": 1.66, "rev-vdW-DF2": 1.54, "optB88-vdW": 1.68, "HSE06-D3(BJ)": 1.67, "ωB97M-V": 1.8, "spread": "0.26 eV (16%)"}, "desorption_barrier_of_the_by_product_eV": {"r²SCAN+rVV10": 0.5, "rev-vdW-DF2": 0.38, "optB88-vdW": 0.46, "HSE06-D3(BJ)": 0.39, "ωB97M-V": 0.47, "spread": "0.12 eV (24%)"}, "vibrations": "calculated", "log10_prefactor_per_second_at_250_C": 11.8, "notes_on_the_results": {"doubts": ["An approximate top stands in for its transition state, so its rate is rough.", "Its top is a saddle that a separate search of ours found, and wasn't converged again here."]}}, "log10_rate_of_the_fastest_reaction_per_site_per_second": {"r²SCAN+rVV10": [-6.4, -4.9, -4.1], "rev-vdW-DF2": [-5.8, -4.7, -4.0], "optB88-vdW": [-6.5, -3.6, -3.0], "HSE06-D3(BJ)": [-6.5, -4.7, -4.0], "ωB97M-V": [-8.1, -5.9, -5.0], "spread": [2.3, 2.3, 2.0]}, "other_reactions": [{"equation": "aniline → NHPh* + H*, by N–H scission, opening one of the face's Si–O bonds", "r²SCAN+rVV10": {"reaction_energy_eV": -0.46}, "notes_on_the_results": {"doubts": ["At 250 °C its product mostly falls back."]}}]}}, "inhibitor_layers": {"Mo(110)": {"form": "a layer of C₆H₆N from aniline, held by N–Mo and C–Mo bonds (aniline → C₆H₆N* + ½ H₂)", "molecules_in_the_cell": 4, "molecules_per_nm2": 2.6, "height_Å": 2.8, "bonds_to_the_face": {"N–Mo": {"for_each_molecule": 2.2, "mean_Å": 2.29}, "C–Mo": {"for_each_molecule": 9.5, "mean_Å": 2.43}}, "share_of_the_face_hidden_from_above": 0.93, "widest_opening_from_above_Å": 1.1, "widest_opening_with_one_missing_Å": 4.7, "energy_of_adding_the_first_eV": {"r²SCAN+rVV10": -3.3, "rev-vdW-DF2": -3.06, "optB88-vdW": -2.84, "spread": "0.46 eV (14%)"}, "loss_by_H₂O": {"equation": "C₆H₆N* + H₂O → aniline + OH*", "doubts": ["Some of these results are doubtful; see the notes after them."], "top_eV": {"r²SCAN+rVV10": 0.91, "rev-vdW-DF2": 1.06, "optB88-vdW": 1.07, "spread": "0.16 eV (18%)"}, "note": "In r²SCAN+rVV10 its top is crossed far faster than this, and the rate is set by the escape of what leaves.", "reaction_energy_with_the_by_product_adsorbed_eV": {"r²SCAN+rVV10": 0.42, "rev-vdW-DF2": 0.57, "optB88-vdW": 0.59, "spread": "0.17 eV (40%)"}, "reaction_energy_with_the_by_product_in_the_gas_eV": {"r²SCAN+rVV10": 2.07, "rev-vdW-DF2": 1.86, "optB88-vdW": 1.59, "spread": "0.48 eV (23%)"}, "the_same_with_the_product_settled_to_a_lower_form_which_the_rates_do_not_use_eV": {"r²SCAN+rVV10": 1.45, "rev-vdW-DF2": 1.27, "optB88-vdW": 1.01, "spread": "0.44 eV (30%)"}, "vibrations": "calculated", "notes_on_the_results": {"doubts": ["The layer is crowded, in that its weakest molecule gains 0.5 eV less than a lone one in r²SCAN+rVV10. Any one molecule's loss can relieve that, so a fast loss may only thin the layer."]}}}, "SiO₂": {"form": "a layer of C₆H₆N from aniline, held by N–Si bonds, in place of some of the face's OH (aniline + OH* → C₆H₆N* + H₂O)", "molecules_in_the_cell": 5, "molecules_per_nm2": 3.4, "height_Å": 3.9, "bonds_to_the_face": {"N–Si": {"mean_Å": 1.7}}, "hydrogen_bonds": {"the face's O–H to its N": {"for_each_molecule": 0.2, "mean_Å": 1.78}, "its N–H to the face's O": {"for_each_molecule": 0.2, "mean_Å": 2.17}}, "share_of_the_face_hidden_from_above": 0.81, "widest_opening_from_above_Å": 3.2, "widest_opening_with_one_missing_Å": 4.3, "energy_of_adding_the_first_eV": {"r²SCAN+rVV10": 0.11, "rev-vdW-DF2": 0.12, "optB88-vdW": -0.07, "HSE06-D3(BJ)": -0.05, "ωB97M-V": 0.0, "spread": "0.19 eV (173%)"}, "notes_on_the_results": {"doubts": ["By r²SCAN+rVV10 this form wouldn't be taken up in 100 s at 100 Pa and then stay for a second, between 100 and 300 °C, so the layer may not form.", "At 200 °C, with the inhibitor at 100 Pa and what it gives off at 0.1 Pa, this layer's free energy is about 0.4 eV a cell above that of a layer of 1 molecule, by r²SCAN+rVV10 and a lone molecule's thermal terms. So it would fill only with more of the inhibitor, or less of that gas."]}}}, "precursor_on_a_full_layer": {"Mo(110)": {"cell": "1.54 nm², with 140 atoms in the slab and its layer, 2×2 k-points and a cutoff of 540 eV", "whole_molecule": {"held_by": "no bond or hydrogen bond, going by distances", "shortest_distances_Å": {"its O to an inhibitor's H": 2.3}, "height_of_its_Si_above_the_undisturbed_layer's_highest_heavy_atom_Å": 3.8, "bader_charge_of_the_bound_molecule_e": -0.04, "binding_energy_eV": {"r²SCAN+rVV10": -0.79, "rev-vdW-DF2": -0.65, "optB88-vdW": -0.86, "spread": "0.21 eV (27%)"}, "vibrations": "estimated", "desorption": {"log10_prefactor_per_second_at_250_C": 17.8, "log10_rate_constant_per_second": {"r²SCAN+rVV10": [9.7, 11.3, 12.3], "rev-vdW-DF2": [11.4, 12.6, "at once"], "optB88-vdW": [8.9, 10.6, 11.7], "spread": [2.5, 2.0, null]}}}, "fastest_reaction_by_r²SCAN+rVV10_at_250_C": {"equation": "[C₆H₅N]H* + Si(NCO)₄ → [C₆H₅N]Si(NCO)₃* + HNCO, where the inhibitor's group is in square brackets", "sort": "an attack at the inhibitor's own N–H", "reaction_energy_with_the_by_product_in_the_gas_eV": {"r²SCAN+rVV10": 0.1, "rev-vdW-DF2": 0.21, "optB88-vdW": 0.05, "spread": "0.16 eV (160%)"}, "desorption_barrier_of_the_by_product_eV": "The products lie under 0.1 eV higher apart than where the path ended, which may be a strained state.", "vibrations": "estimated", "notes_on_the_results": {"doubts": ["Its energy rises all the way to its products, with no transition state."]}}, "other_reactions": [{"equation": "Si(NCO)₄ → Si(NCO)₃* + NCO*", "doubts": ["Some of these results are doubtful; see the notes after them."], "notes_on_the_results": {"doubts": ["At 250 °C its product mostly falls back.", "Its saddle wasn't followed down to the reactants and the products."]}}]}, "SiO₂": "It wasn't calculated, since this layer isn't shown to stay at any of these temperatures, by any of the methods."}, "precursor_on_a_layer_with_one_molecule_missing": {"Mo(110)": {"cell": "1.54 nm², with 127 atoms in the slab and its layer, 2×2 k-points and a cutoff of 540 eV", "not_searched": ["No further reaction was searched, since in the learned potential the precursor reacts freely with the face itself."], "whole_molecule": {"held_by": "bonding of its C to the face's Mo, bonding of its N to the face's Mo and bonding of its O to the face's Mo", "shortest_distances_Å": {"its N to the face's Mo": 2.26, "its C to the face's Mo": 2.1}, "height_of_its_Si_above_the_undisturbed_layer's_highest_heavy_atom_Å": 1.1, "bader_charge_of_the_bound_molecule_e": -1.46, "binding_energy_eV": {"r²SCAN+rVV10": -2.9, "rev-vdW-DF2": -2.57, "optB88-vdW": -2.71, "spread": "0.33 eV (11%)"}, "vibrations": "estimated", "desorption": {"log10_prefactor_per_second_at_250_C": 21.3, "log10_rate_constant_per_second": {"r²SCAN+rVV10": [-13.6, -6.9, -2.4], "rev-vdW-DF2": [-9.7, -3.7, 0.3], "optB88-vdW": [-11.3, -5.0, -0.8], "spread": [3.9, 3.2, 2.7]}}}, "fastest_reaction_by_r²SCAN+rVV10_at_250_C": {"equation": "Si(NCO)₄ → Si(NCO)₃* + NCO*", "doubts": ["Some of these results are doubtful; see the notes after them."], "sort": "scission of its Si–NCO bond", "lengths_at_its_top_Å": {"Si–N, parting": 1.99}, "barrier_eV": "Its top lies below the bound state that is given.", "top_eV": {"r²SCAN+rVV10": -3.05, "rev-vdW-DF2": -2.76, "optB88-vdW": -2.78, "spread": "0.29 eV (10%)"}, "reaction_energy_eV": {"r²SCAN+rVV10": -3.16, "rev-vdW-DF2": -2.85, "optB88-vdW": -2.88, "spread": "0.31 eV (10%)"}, "vibrations": "estimated", "log10_prefactor_per_second_at_250_C": 11.1, "notes_on_the_results": {"doubts": ["By r²SCAN+rVV10 at 250 °C its product mostly falls back, so its rate rests on the assumed further step, and would be higher if that is quicker, as when its parts move apart on the metal or one of them desorbs."]}}, "log10_rate_of_the_fastest_reaction_per_site_per_second": {"r²SCAN+rVV10": [2.5, 1.9, 1.5], "rev-vdW-DF2": [2.8, 2.1, 1.7], "optB88-vdW": [1.5, 1.0, 0.8], "spread": [1.3, 1.1, 0.9]}}, "SiO₂": "It wasn't calculated, since this layer isn't shown to stay at any of these temperatures, by any of the methods."}, "comparison": {"about": "These are calculated steps on ideal slabs, and no forecast of whether or where a film grows, even where the methods agree. A rule that we built on such steps called 22 of 50 published cases of selective deposition rightly (44%), where always saying “no selectivity” gets 25. What follows comes from the same states as the rates above. The precursor's uptake is how often an empty site gains it for at least a second. Where the bound molecule stays that long, every collision is assumed to count, less any that a calculated saddle before that state turns back. Otherwise it's the collisions times the chance of its likeliest reaction that leaves its central atom there. It has a range where a product can fall back or carry that atom off, or where the whole molecule, if it ignored its neighbours, would fill most sites but leaves within a second, as the further step that uses that state up takes a second or no time. Where r²SCAN+rVV10 has a by-product leave within that second, its calculated exit is the further step, and gives no range. By our own criterion the inhibitor stays where a lone molecule takes the layer's form within 100 s at 100 Pa, and then can't return to the gas within a second. A form that loses an H to a metal, or an acidic one to a bare metallic nitride's N or a metal's adsorbed O (whose hop to the metal is assumed), stays instead unless it's over 0.2 eV uphill in free energy, with that H adsorbed or gone as H₂ at 0.1 Pa, and always where we lack the H's energy. The layer is then taken to be complete, unless heat removes one of its molecules, or takes one over the top of a scission on a metal (other than a β hydrogen's), within a second, which may only thin it, and the precursor then has no rate. Nor has it where a form that wouldn't last crosses such a top, or loses one of two fragments other than H, sooner than it returns to the gas. Otherwise, where no form stays the surface is taken to be clean, though a few molecules may still break there, and where only another form does, whose layer wasn't calculated, the precursor has no rate. A layer is full by our own cut-off on what a further molecule gains, and a missing molecule's site is as it was before the inhibitor came. Further bonds, cross-links and reactions of a molecule's leftover ligands are left out, and only a few sorts of loss were searched. A form that has given off a by-product is assumed not to return, though on a hydroxylated oxide it might, by taking a neighbouring OH's proton.", "the_inhibitor's_fate": {"Mo(110)": {"note": "These leave out its decomposition, which has no calculated rate.", "r²SCAN+rVV10": ["stays unless it decomposes", "stays unless it decomposes", "stays unless it decomposes"], "rev-vdW-DF2": ["stays unless it decomposes", "stays unless it decomposes", "stays unless it decomposes"], "optB88-vdW": ["stays unless it decomposes", "stays unless it decomposes", "stays unless it decomposes"]}, "SiO₂": {"r²SCAN+rVV10": ["reacts too slowly to stay", "reacts too slowly to stay", "reacts too slowly to stay"], "rev-vdW-DF2": ["reacts too slowly to stay", "reacts too slowly to stay", "reacts too slowly to stay"], "optB88-vdW": ["reacts too slowly to stay", "reacts too slowly to stay", "reacts too slowly to stay"], "HSE06-D3(BJ)": ["reacts too slowly to stay", "reacts too slowly to stay", "reacts too slowly to stay"], "ωB97M-V": ["reacts too slowly to stay", "reacts too slowly to stay", "reacts too slowly to stay"]}}, "log10_of_the_precursor's_uptake_on_Mo(110)_over_that_on_SiO₂": {"without the inhibitor": {"r²SCAN+rVV10": [9.9, 9.5, 9.2], "rev-vdW-DF2": [11.0, 10.4, 10.0], "optB88-vdW": [9.3, 9.1, 8.8], "spread": [1.7, 1.3, 1.2]}}, "at_250_C": {"the inhibitor": "By r²SCAN+rVV10, on Mo(110) the inhibitor stays unless it decomposes, and on SiO₂ it reacts too slowly to stay. On Mo(110) no rate is given for the layer's loss by heat. On SiO₂ the inhibitor would react in about 10^4.9 s, so a longer dose or a slightly lower barrier would leave some of it. On SiO₂ the inhibitor's own barrier is rough, as its top is no saddle.", "without the inhibitor": "By r²SCAN+rVV10, on Mo(110) the precursor binds by 5.2 eV and stays, and is assumed to be taken up at every collision, which is an upper limit, as any barrier on its way in is left out. On SiO₂ the precursor is taken up by reacting (O–H* + Si(NCO)₄ → O–Si(NCO)₃* + HNCO), at about 10^-5 s⁻¹. Its calculated uptake is at least tenfold faster on Mo(110) by all 3 methods."}}, "run_times": {"about": "Measured hours of all the calculations that this pair draws on, most of which other records share. A card is a GPU.", "programs": ["dft", "dft", "PET-MAD-S 1.6.0", "simple-dftd3 1.7"], "r²SCAN+rVV10": {"core_hours": 1159.96}, "rev-vdW-DF2": {"core_hours": 130.82}, "optB88-vdW": {"core_hours": 162.15}, "HSE06-D3(BJ)": {"core_hours": 11.03, "card_hours": 0.09}, "ωB97M-V": {"core_hours": 44.12, "card_hours": 0.17}, "searches, and other runs": {"core_hours": 339.74, "card_hours": 0.21}}}